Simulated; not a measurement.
{"formula": "Ba3In(BO3)3", "space_group": "R-3", "property": "spin–orbit splittings at the band edges", "method": {"name": "r²SCAN with spin–orbit coupling", "program": "dft", "known_error": "In our tests on 11 semiconductors with no atom heavier than tellurium, r²SCAN's split-off energies were typically 5% under the measured ones (in Carrier and Wei, arXiv:cond-mat/0403409), while its gaps are usually too narrow, and its spin splittings have had only one test against measurement (Sakano et al., arXiv:1205.3005)."}, "notes": ["The bands, and so the gap, were made self-consistent with spin–orbit coupling, with no atom moved.", "The crystal has an inversion, which with time reversal keeps every level twofold, so no band's spins are split.", "Coordinates of k are in the reciprocal axes of the conventional cell.", "The remaining notes are on the crystal's structure and ground state.", "The gap in r²SCAN is typically 20 to 30% too narrow, by our tests."], "structure": {"cell": {"a": 12.781, "c": 9.401}, "sites": [["Ba", "18f", 0.0388, 0.4701, 0.3055], ["In", "3a", 0, 0, 0], ["In", "3b", 0, 0, 0.5], ["B", "18f", 0.0553, 0.1864, 0.235], ["O", "18f", 0.0114, 0.2579, 0.1866], ["O", "18f", 0.032, 0.8834, 0.1451], ["O", "18f", 0.0496, 0.1621, 0.3799]], "relaxed_in": "r²SCAN", "starting_structure": "a calculated one from the Materials Project"}, "values": {"r²SCAN_gap_without_the_coupling_eV": 4.36, "r²SCAN_gap_with_the_coupling_eV": 4.36, "valence_top_at": "near k = (0, 1, 0.25)", "conduction_bottom_at": "Γ", "valence_spin_splitting_meV": 0, "valence_spin_splitting_coefficient_α_eV_Å": 0, "conduction_spin_splitting_meV": 0, "conduction_spin_splitting_coefficient_α_eV_Å": 0}, "ground_state": {"method": "r²SCAN", "program": "dft", "energy_above_hull_meV_per_atom": 0, "magnetic_order": "none"}, "notes_on_the_results": {"notes": ["Without the coupling, neither edge is a threefold level that lies clear of the other bands, so no split-off energy is given."]}, "run_times": {"this_property": ["r²SCAN+SOC single point with band energies (32 atoms, 3×3×3 k-mesh, with a search for the band edges over many further k-points): 20 s on 16 vCPUs (AMD EPYC)."]}}